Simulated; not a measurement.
{"formula": "Ti2Nb4In3C3", "space_group": "C2/c", "property": "orbital make-up of the electronic states", "method": {"name": "r²SCAN, with Löwdin's projections of the states", "program": "our DFT code", "known_error": "In our tests on 61 crystals, our DFT code and VASP agreed within 0.05 eV on a centre and 1 point on a share nine times in ten, but another choice of orbitals often changes a share by 10 to 60% of itself, and typically moves a centre by 0.1 eV, or by 0.3 for an early metal's d and 0.7 for a metal's p."}, "notes": ["Our DFT code projects the states on free atoms' orbitals, made orthogonal by Löwdin's method, and our own script averages over energy, so counts and shares are approximate.", "A shell's centre is the mean energy of the middle 80% of its filled states, over all its element's atoms, and its marks are the means around their 10% and 90% points. Its count includes its share of the bonds, so a formally empty shell has one too.", "Energies are from the Fermi level, and states are counted down to −17 eV. A shell may have gaps between its marks, so its centre is a mean and needn't be a level. Weight in a distant band can pull a mark far out, and the centre too.", "Densities of states are of both spins, and are converged to about 5%, except beside narrow peaks and in dips. Those at the Fermi level are averaged over about 0.1 eV, so beside a steep edge they take in its tail.", "The rest of the states lies in shells that aren't named, such as most elements' outer s, or in no orbital, as between the atoms. Most metals' empty p shells aren't projected on, so their neighbours' counts and shares take in part of that weight.", "These states are calculated without spin–orbit coupling, which would split In 5p."], "values": {"filled_shells": {"Ti 3d": {"electrons_per_atom": 2.8, "centre_eV": -2.46, "lower_mark_eV": -6.5, "upper_mark_eV": -0.5}, "Nb 4d": {"electrons_per_atom": 4.1, "centre_eV": -3.13, "lower_mark_eV": null, "upper_mark_eV": -0.7}, "In 5s": {"electrons_per_atom": 1.1, "centre_eV": -5.9, "lower_mark_eV": -8.8, "upper_mark_eV": -2.5}, "In 5p": {"electrons_per_atom": 2.2, "centre_eV": -3.24, "lower_mark_eV": null, "upper_mark_eV": -1.3}, "C 2p": {"electrons_per_atom": 3.2, "centre_eV": -4.43, "lower_mark_eV": -5.7, "upper_mark_eV": -3.1}}, "states_at_the_fermi_level_per_eV_per_atom": 0.34, "mean_states_per_eV_per_atom_in_ranges_from_the_fermi_level": {"−1.5 to 0 eV": 0.39, "−0.3 to 0 eV": 0.28, "0 to 0.3 eV": 0.49, "0 to 1.5 eV": 0.62}, "shares_at_the_fermi_level_percent": {"Nb 4d": 53, "Ti 3d": 29, "In 5p": 10, "C 2p": 4, "In 5s": 1, "the rest": 3}, "states_at_the_fermi_level_per_eV_per_atom_of_its_element": {"Ti 3d": 0.6, "Nb 4d": 0.55, "In 5s": 0.007, "In 5p": 0.13, "C 2p": 0.052}}, "structure": {"cell": {"a": 9.447, "b": 5.457, "c": 14.769, "beta": 102.3}, "sites": [["Ti", "8f", 0.0554, 0.0826, 0.9186], ["Nb", "8f", 0.1106, 0.4146, 0.0822], ["Nb", "8f", 0.2235, 0.4172, 0.4177], ["In", "4e", 0, 0.5874, 0.25], ["In", "8f", 0.1649, 0.0816, 0.2503], ["C", "4c", 0.25, 0.25, 0], ["C", "8f", 0.0821, 0.2464, 0.5001]], "relaxed_in": "r²SCAN", "starting_structure": "a calculated one from the Open Quantum Materials Database"}, "ground_state": {"method": "r²SCAN", "program": "our DFT code", "energy_above_hull_meV_per_atom": 2, "magnetic_order": "none"}, "notes_on_the_results": {"notes": ["Part of Nb 4d lies far down, among the s bands, which pull its lower mark down to −7.7 eV, so that isn't given as a value.", "Part of In 5p lies far down, among the s bands, which pull its lower mark down to −7.5 eV, so that isn't given as a value.", "Within 1.5 eV of the Fermi level the density of states, per eV and atom and averaged over about 0.1 eV, is highest (0.87) at +1.10 eV. Within 1.5 eV of the Fermi level it is lowest (0.27) at −0.15 eV."]}, "run_times": {"this_property": ["Our DFT code, r²SCAN single point with density of states (24 atoms, 192 k-points, 980-point k-mesh for the density of states): 2.3 min on 16 vCPUs (Intel Xeon)."]}}